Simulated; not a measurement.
{"formula": "Sr2CaMoO6", "space_group": "Pmmn", "property": "surface energy and band edges", "of": {"face": "(0 0 1)", "termination": "half a plane of O, with 2 Sr at 1.22 Å beneath it as cut"}, "method": {"name": "r²SCAN on a slab, with HSE06 for the band edges that are marked so", "program": "dft", "known_error": "In our tests on ten faces, ionisation energies were on average 0.4 eV off in HSE06 and 0.8 in r²SCAN, and up to 1.1 and 1.7 too low (MgO), and seven faces' affinities 0.3 and 0.4 eV off on average, and up to 0.9 and 1.2; the surface energy is untested."}, "notes": ["The band edges are the crystal's own, and leave out the face's states in the gap.", "The cut leaves half of one plane on each side, and a face that ends in a whole plane can have very different values.", "The cut breaks 25.3 Sr–O (2.56 to 2.81 Å), 4.2 Ca–O (2.25 Å) and 4.2 Mo–O (1.97 Å) bonds per nm², for the two new faces together.", "The slab is bare and stoichiometric. A learned potential (PET-OMat) chose its cut and starting positions, from which r²SCAN relaxed it, with its middle held. A reconstruction may have been missed.", "The remaining notes are on the crystal's structure and ground state.", "A real form can lie above another if it is made at high pressure or temperature. DFT can also misrank two forms, as r²SCAN puts rutile above anatase, and hcp Co above bcc.", "The gap in r²SCAN is typically 20 to 30% too narrow, by our tests."], "caution": "Some of these results are doubtful; see the notes after them.", "structure": {"origin_choice": 2, "cell": {"a": 5.759, "b": 8.22, "c": 6.008}, "sites": [["Sr", "4e", 0.25, 0.0132, 0.2032], ["Ca", "2a", 0.25, 0.25, 0.7278], ["Mo", "2b", 0.25, 0.75, 0.7586], ["O", "4e", 0.25, 0.5188, 0.7787], ["O", "4f", 0.5058, 0.25, 0.4444], ["O", "4f", 0.5202, 0.25, 0.9977]], "relaxed_in": "r²SCAN", "starting_structure": "a calculated one from the Materials Project", "slab": {"atoms": 60, "thickness_A": 18.0, "surface_cell": {"a": 5.76, "b": 8.22, "gamma": 90.0}}}, "values": {"surface_energy_J_per_m2": null, "ionisation_energy_eV": 6.01, "electron_affinity_eV": 3.59, "ionisation_energy_hse06_eV": 6.71, "electron_affinity_hse06_eV": 3.31, "gap_at_face_eV": 2.02, "filled_surface_states_above_valence_top_eV": 0.4, "tensile_surface_stress_averaged_over_directions_N_per_m": 0.3, "outer_atoms_move_out_from_slab_middle_A": {"O": {"least": -0.68, "greatest": -0.56}}}, "ground_state": {"method": "r²SCAN", "program": "dft", "energy_above_hull_meV_per_atom": 63, "magnetic_order": "none"}, "notes_on_the_results": {"notes": ["Relaxed in a learned potential, the crystal would itself distort in this face's cell. That may have lowered the surface energy by up to 0.26 J/m², so it isn't given as a value. The slab's free planes may have distorted too, so its other values are less sure.", "Relaxing moves O atoms by up to 1.2 Å, so the values are of a face that has rearranged, and may no longer end as it was cut.", "The remaining notes are on the crystal's structure and ground state.", "The crystal's relaxation began in space group Pmm2 with 20 atoms in the primitive cell, and ended within 0.03 Å of the higher symmetry of space group Pmmn.", "The crystal lies 63 meV per atom above another structure of this formula, a measured one (COD 1536764) in space group P2_1/c."]}, "run_times": {"this_property": ["The learned potential PET-OMat, first guess at the structure, which DFT may not use (20 atoms): 10 s on 4 vCPUs (AMD EPYC).", "The learned potential PET-OMat, screening and relaxations of candidate slabs, 3 runs (at most 128 atoms): from 91 s (1 face) to 14 min (12 faces) on 16 vCPUs (AMD EPYC), summing to 20 min.", "r²SCAN relaxation in a fixed cell, 9 runs (cell with vacuum): from 24 s (40 atoms, 6 k-points, 7 steps) to 56 s (60 atoms, 9 k-points, 12 steps) on 16 vCPUs (AMD EPYC), summing to 5.4 min.", "r²SCAN single point, 14 runs: from 14 s (40 atoms, 12 k-points, cell with vacuum) to 1.9 min (60 atoms, 63 k-points, cell with vacuum) on 16 vCPUs (AMD EPYC), summing to 9.3 min.", "r²SCAN single point, 7 runs: from 13 s (20 atoms, 48 k-points) to 45 s (40 atoms, 4 k-points, cell with vacuum) on 4 vCPUs (AMD EPYC), summing to 3.3 min.", "r²SCAN single point with band energies, 4 runs (60 atoms, cell with vacuum): from 53 s (12 k-points, bands at 22 k-points) to 67 s (16 k-points, bands at 22 k-points) on 16 vCPUs (AMD EPYC), summing to 3.9 min.", "r²SCAN single point with band energies, 2 runs (20 atoms, bands at 1 k-point): 10 s (24 k-points) and 13 s (32 k-points) on 4 vCPUs (AMD EPYC).", "HSE06 single point with band energies (20 atoms, 32 k-points, bands at 2 k-points): 26 s on 16 vCPUs (AMD EPYC).", "HSE06 single point, 3 runs (40 atoms, cell with vacuum): from 32 s to 41 s (both of those: 4 k-points) on 16 vCPUs (AMD EPYC), summing to 1.9 min.", "Together these used 11 vCPU-hours.", "These runs were for 5 cuts of its faces together."]}}